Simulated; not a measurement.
{"formula": "Y2O3", "space_group": "Ia-3", "property": "an insulator's quasiparticle gap, as photoemission measures it", "method": {"name": "G₀W₀, starting from the crystal as relaxed in r²SCAN", "program": "dft", "settings": {"start": "PBE"}, "as_run": ["G₀W₀ from PBE, by the DFT code, on the structure that r²SCAN relaxed in the DFT code, with the screening's full dependence on frequency and without spin–orbit coupling or phonons."], "by_quantity": ["band gap, least direct gap: G₀W₀ from PBE"], "in_general": "One step of many-body perturbation theory corrects a starting functional's band edges for screened exchange and correlation. Excitons, phonons and spin–orbit coupling, which usually lower absorption edges, are left out. Started from r²SCAN it averaged 0.1 eV above 24 simple solids' measured gaps, and started from HSE06 0.3, scattering by 0.2. From r²SCAN, shallow filled d levels left gaps too narrow, by 1.4 eV in CuCl and 0.5 in ZnO, probably partly because our basis is incomplete. The DFT code calculates the quasiparticle levels. Our own scripts extrapolate them in plane waves and k-points, interpolate the corrections onto the crystal's denser bands, and for heavy atoms may estimate spin–orbit coupling from its effect in r²SCAN.", "caveats": ["One step of GW depends on its start. From PBE it usually leaves gaps too narrow, most with shallow filled d levels, or where it more than doubles PBE's gap."]}, "notes": ["G₀W₀ from PBE, by the DFT code, on the structure that r²SCAN relaxed in the DFT code, with the screening's full dependence on frequency and without spin–orbit coupling or phonons."], "structure": {"cell": {"a": 10.61}, "sites": [["Y", "8a", 0, 0, 0], ["Y", "24d", 0.2825, 0, 0.25], ["O", "48e", 0.0983, 0.1408, 0.6299]], "relaxed_in": "r²SCAN", "starting_structure": "a measured one from the Crystallography Open Database"}, "values": {"band_gap_by_G₀W₀_from_PBE_in_eV": 5.96, "least_direct_gap_by_G₀W₀_from_PBE_in_eV": 5.99, "excess_of_the_least_direct_gap_over_the_band_gap_by_G₀W₀_from_PBE_in_eV": 0.03}, "notes_on_the_results": {"notes": ["Band gap by G₀W₀: 5.96 eV, indirect, from a point near k = (0.53, 0, 0) to Γ. The least direct gap is 5.99 eV, at Γ. Other k-points, in another valley or along a flat band, lie so near an edge in energy that whether the gap is direct is too close to tell. Taken at face value, the valence band is 0.02 eV lower at H than at a point near k = (0.53, 0, 0). Here k is in the reciprocal axes of the conventional cell.", "In PBE, G₀W₀'s two edge states lie 4.18 eV apart. With bare exact exchange in place of PBE's exchange and correlation they would lie 13.7 eV apart, so screening takes back 7.7 eV. The quasiparticles' weights Z are 0.76 at the top and 0.83 at the bottom.", "Convergence: 8 k-points, with the screening and the empty bands cut off at 100 eV, give an unconverged 5.39 eV. Extrapolating the mesh, from 2 and 8 points, changes that by +0.01 eV. Extrapolating the basis, by runs with harder PAW files and cutoffs of up to 260 eV on a coarser mesh, and by a remainder that is fitted to higher cutoffs in small cells, changes it by +0.57 eV. The numerical error is about ±0.09 eV, mostly from the basis.", "Spin–orbit coupling changes r²SCAN's gap by under 0.02 eV."], "on_the_method": {"caveats": ["The numerical error is about ±0.09 eV, mostly from the basis."], "uncertainty_of_the_calculation": {"band gap": "0.09 eV"}}}, "run_times": {"this_calculation": ["G₀W₀@PBE quasiparticle energies with their ground state, 2 runs (40 atoms, 1,516 bands, 100 eV screening cutoff): 5.3 min (1 k-point) and 11 min (2 k-points) on 4 vCPUs (AMD EPYC).", "G₀W₀@PBE quasiparticle energies with their ground state, 3 runs (40 atoms): from 2.4 min (1 k-point, 1,619 bands, 105 eV screening cutoff) to 23 min (2×2×2 k-mesh, 1,516 bands, 100 eV screening cutoff) on 16 vCPUs, summing to 36 min.", "G₀W₀@PBE quasiparticle energies with their ground state (40 atoms, 1 k-point, 5,845 bands, 260 eV screening cutoff): 22 min on 60 vCPUs (AMD EPYC).", "r²SCAN+SOC single point with band energies (40 atoms, 3×3×3 k-mesh, with a search for the band edges over many further k-points): 25 min on 16 vCPUs (Intel Xeon).", "r²SCAN single point with band energies (40 atoms, 3×3×3 k-mesh, bands at 1 k-point): 10 s on 4 vCPUs (AMD EPYC).", "Together these used 39 vCPU-hours."]}}